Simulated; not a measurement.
{"formula": "Rb2MnZrSe4", "space_group": "Fddd", "property": "magnetic ground state among collinear orders", "method": {"name": "r²SCAN+rVV10", "program": "dft", "known_error": "On insulators without a U in our tests, it told rightly whether a magnet has a net moment or is an antiferromagnet in 124 of 135, missed measured ordered moments by 0.4 μB on average, and gave an order to 9 of 22 that really have none. Its competing phases and elements may have used any of our builds. Put on one zero, their energies agreed within 0.13 meV per atom in nine of ten, but about one magnetic run in fifty ended in another state."}, "notes": ["The moments are spins alone, and a site's is that within a sphere whose radius is about 0.4 of its atom's shortest bond.", "Without a U, the gap in r²SCAN+rVV10 of a compound with moments on an open d shell can be several times too narrow."], "caution": "Some of these results are doubtful; see the notes after them.", "structure": {"origin_choice": 2, "cell": {"a": 6.235, "b": 13.917, "c": 24.559}, "sites": [["Rb", "16g", 0.125, 0.125, 0.4458], ["Mn", "8a", 0.125, 0.125, 0.125], ["Zr", "8b", 0.125, 0.125, 0.625], ["Se", "32h", 0.1267, 0.2715, 0.3189]], "relaxed_in": "r²SCAN+rVV10", "starting_structure": "a calculated one from the Alexandria database"}, "values": {"magnetic_order": "antiferromagnetic", "kind_of_order_is_decided_in_this_method": true, "net_moment_μB_per_formula_unit": 0.0, "site_moments_μB": {"Mn": [4.21, -4.21], "Zr": [0.08, -0.08]}, "list_of_orders": [{"order": "the ground state's order (spins opposed in none of the Mn–Mn pairs at 6.23 Å and half at 7.23 Å)", "energy_meV_per_magnetic_atom": -0.9}, {"order": "spins opposed in none of the Mn–Mn pairs at 6.23 Å and all at 7.23 Å", "energy_meV_per_magnetic_atom": 0.0}, {"order": "parallel spins", "energy_meV_per_magnetic_atom": 0}, {"order": "spins opposed in all of the Mn–Mn pairs at 6.23 Å and 1/4 at 7.23 Å", "energy_meV_per_magnetic_atom": 2.6}]}, "ground_state": {"method": "r²SCAN+rVV10", "program": "dft", "energy_above_hull_meV_per_atom": 78}, "notes_on_the_results": {"notes": ["By their coarse meshes of k-points, the list's energies can be several meV off.", "Spins are parallel out to 6.23 Å, and opposed in half of the Mn–Mn pairs at 7.23 Å and in all at 7.62 Å. The spins form alternating (101) layers, 3.0 Å apart. With its spins parallel, the net moment is 5.00 μB per formula unit, which counts the spin outside the spheres too.", "This is the lowest state found from five collinear starts. The list's distances and energies, per Mn, are from rougher runs with fewer k-points, on the structure relaxed from parallel spins. With the full k-points, and relaxed only where that promised a gain, this state lies 0.8 meV per Mn below parallel spins. Relaxing this order promised next to no gain, so its structure is the one to which the parallel start relaxed. The list leaves out further states, from +3.0 up."]}}